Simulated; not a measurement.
{"formula": "Cr2MnCo", "space_group": "Pmmm", "property": "electric field gradients and quadrupole couplings", "method": {"name": "r²SCAN", "program": "dft", "known_error": "In our tests on 74 crystals, none a known magnet or with a U, 83 quadrupole couplings lay typically 10% from the measured ones, but small ones can be far off, and in four salts with nearly degenerate d orbitals Fe's Mössbauer splittings were mostly 1.6 to 3 times too large."}, "notes": ["The gradients are for atoms at rest. Vzz is the tensor's principal value of largest size. A coupling is the size of eQVzz/h, for the isotope's tabulated quadrupole moment Q (Stone, IAEA, INDC(NDS)-0833, 2021). A site's number counts its element's sites in the structure's order.", "The gradients are those of the magnetic state, whose order, uneven filling of the orbitals or slight distortion can give a site a gradient or an asymmetry that the structure's symmetry forbids. Where it makes a site's atoms differ, the largest is given. An NQR line leaves out the hyperfine field of that order, which would split it.", "The remaining notes are on the crystal's structure and ground state.", "r²SCAN puts the magnetic metals Cr, Fe and Co too low in energy beside many of their compounds, so one that has been made can seem unstable, most of all where that element is among its competing phases.", "r²SCAN can give a metal moments that are too large, or that the real one lacks, and can choose the wrong order.", "r²SCAN's large moments on Cr made several metals' volumes over 5% too large in our tests."], "caution": "Some of these results are doubtful; see the notes after them.", "structure": {"cell": {"a": 2.958, "b": 4.056, "c": 4.12}, "sites": [["Cr", "1a", 0, 0, 0], ["Cr", "1f", 0.5, 0.5, 0], ["Mn", "1d", 0.5, 0, 0.5], ["Co", "1g", 0, 0.5, 0.5]], "relaxed_in": "r²SCAN", "starting_structure": "a calculated one from the Alexandria database"}, "values": {"sites": {"Cr1": {"Vzz_1e21_V_per_m2": 1.66, "asymmetry": 0.08, "isotope": "53Cr", "quadrupole_coupling_size_MHz": 6.03, "highest_NQR_line_MHz": 3.02}, "Cr2": {"Vzz_1e21_V_per_m2": -1.66, "asymmetry": 0.32, "isotope": "53Cr", "quadrupole_coupling_size_MHz": 6.03, "highest_NQR_line_MHz": 3.07}, "Mn": {"Vzz_1e21_V_per_m2": 2.26, "asymmetry": 0.86, "isotope": "55Mn", "quadrupole_coupling_size_MHz": 18.0, "highest_NQR_line_MHz": 4.87}, "Co": {"Vzz_1e21_V_per_m2": 1.66, "asymmetry": 0.38, "Vzz_axis": "along c", "isotope": "59Co", "quadrupole_coupling_size_MHz": 16.8, "highest_NQR_line_MHz": 3.55}}}, "ground_state": {"method": "r²SCAN", "program": "dft", "energy_above_hull_meV_per_atom": 83, "magnetic_order": "ferrimagnetic"}, "notes_on_the_results": {"notes": ["By Löwdin's projections, Co's d orbitals hold 7.83 electrons, and dxy + dx²−y² − (dxz + dyz)/2 − dz² is +0.06, with z along the axis of Vzz. These counts move charge from anions to cations, so they compare only between sites with like neighbours, and to about 0.03 electron. A positive imbalance makes Vzz more positive, but uneven p orbitals, which aren't counted, often outweigh it.", "At Cr1, Cr2 and Mn, a coarser mesh of k-points may change the gradient by up to a quarter, or by 0.04 × 10²¹ V/m² where it is small.", "Where the asymmetry is near 1, Vzz's sign and axis say little."]}, "run_times": {"this_property": ["r²SCAN single point with electric field gradients, 2 runs (4 atoms, spin-polarised): 74 s (7,840 k-points) and 2.2 min (20,160 k-points) on 16 vCPUs (AMD EPYC).", "r²SCAN single point (4 atoms, 4,224 k-points, spin-polarised): 44 s on 16 vCPUs (AMD EPYC).", "Together these used 67 vCPU-minutes."]}}